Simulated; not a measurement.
{"formula": "La3ScO6", "space_group": "Cmc2_1", "property": "spontaneous polarisation and its reversal", "method": {"name": "r²SCAN, by the Berry phase along a path from a relaxed non-polar structure, at 0 K", "program": "The DFT code, with our own scripts for that structure, the path, the branch and the barrier", "known_error": "In our tests on 22 ferroelectric phases, the polarisation at 0 K was typically 28% from the one measured at finite temperature and usually too high, by half or more in all five with barriers under 5 meV per atom. At worst it was 6.6 times the measured one in SrBi₂Ta₂O₉ and 3.5 times in Sn₂P₂S₆, or 1.9 and 2.3 times other published values, which we took up only after seeing those misses. No measurement tests the barrier or the field."}, "notes": ["The polarisation is the change from the reference, a non-polar structure halfway to the reversed crystal, on the one branch that the Berry phase follows over 7 points of a path from there to the crystal, which are interpolated and not relaxed. It is the charge that this route carries, and one that moves other atoms, or turns whole molecules, can give another size or the opposite sign.", "The reference was relaxed with its symmetry held, and is given with its own axes, origin and order of sites.", "The reference is the top of the path. Another route could be easier.", "The ideal field comes from the path's steepest slope of the energy against the polarisation, with the whole crystal turning over at once. Real crystals switch at far lower fields, by moving the walls between domains, if they don't break down first.", "Of six far references that were found, DFT was given only the one that a learned potential, PET-OMat, chose after relaxing each itself. No value here is the potential's.", "The remaining notes are on the crystal's structure and ground state.", "The gap in r²SCAN is typically 20 to 30% too narrow, by our tests."], "caution": "Some of these results are doubtful; see the notes after them.", "structure": {"cell": {"a": 9.439, "b": 11.848, "c": 5.83}, "sites": [["La", "4a", 0, 0.1046, 0], ["La", "8b", 0.1948, 0.393, 0.0387], ["Sc", "4a", 0, 0.3117, 0.5695], ["O", "4a", 0, 0.284, 0.2276], ["O", "4a", 0, 0.4599, 0.7304], ["O", "8b", 0.1539, 0.239, 0.7431], ["O", "8b", 0.1598, 0.0124, 0.2714]], "relaxed_in": "r²SCAN", "starting_structure": "a calculated one from the Alexandria database"}, "values": {"spontaneous_polarisation_μC_per_cm2": 29.9, "switching_barrier_upper_bound_meV_per_atom": 123, "polar_well_depth_upper_bound_meV_per_atom": 123, "ideal_switching_field_upper_bound_MV_per_cm": 67.8, "its_components_along_the_axes_μC_per_cm2": {"c": 29.9}, "quanta_between_branches_μC_per_cm2": {"c": 28.7}, "shifts_along_the_polarisation_Å": {"La1": 0.01, "La2": 0.24, "Sc": 0.42, "O1": -0.22, "O2": -0.1, "O3": 0.02, "O4": 0.14}, "reference_band_gap_eV": 2.74, "reference_energy_above_the_crystal_meV_per_atom": 123, "reference_structure": {"space_group": "P2_1/m", "cell": {"a": 7.238, "b": 5.882, "c": 7.449, "beta": 104.62}, "sites": [["La", "2e", 0.0942, 0.25, 0.2753], ["La", "2e", 0.6273, 0.25, 0.9043], ["La", "2e", 0.6364, 0.25, 0.4127], ["Sc", "2e", 0.1215, 0.25, 0.7907], ["O", "2a", 0, 0, 0], ["O", "2c", 0, 0, 0.5], ["O", "4f", 0.3208, 0.0181, 0.8353], ["O", "4f", 0.3526, 0.0025, 0.3336]]}}, "ground_state": {"method": "r²SCAN", "program": "dft", "energy_above_hull_meV_per_atom": 62, "magnetic_order": "none"}, "notes_on_the_results": {"notes": ["The shifts of the crystal's sites run from the reference to the crystal, and are measured from the mean of the O atoms. The largest shift in any direction is 0.92 Å, of O.", "The path has a gap at every point that was calculated.", "Another reference, in space group C2/c, lies 141 meV per atom above the crystal. Its unrelaxed path's barrier is 141 meV per atom. It gives the same polarisation.", "Another reference, in space group C2/c, lies 200 meV per atom above the crystal. Its unrelaxed path's barrier is 241 meV per atom. By that route the polarisation would be 13.1 μC/cm² along −c, since other atoms end in other places, and so more or less charge is carried across the crystal.", "The search went on to far references, which take a large shear, or a shift of over 1.2 Å for some atom or 0.56 Å as a root mean square. Their paths' values are printed only for comparison, since a real crystal may well not switch by so long a route.", "A far one, in space group C2/c, lies 272 meV per atom above the crystal. Its unrelaxed path's barrier is 272 meV per atom, and it carries 29.9 μC/cm².", "The remaining notes are on the crystal's structure and ground state.", "Another structure of this formula, one from the Materials Project in space group R-3, lies 18 meV per atom below the crystal."]}, "run_times": {"this_property": ["r²SCAN relaxation, 6 runs (20 atoms): from 8 s (36 k-points, 2 steps) to 18 s (30 k-points, 13 steps) on 16 vCPUs (AMD EPYC), summing to 78 s.", "r²SCAN single point, 4 runs (20 atoms): from 9 s (120 k-points) to 13 s (144 k-points) on 16 vCPUs (AMD EPYC), summing to 44 s.", "r²SCAN single point with band energies, 5 runs (20 atoms): from 10 s (36 k-points, bands at 25 k-points) to 17 s (36 k-points, bands at 88 k-points) on 16 vCPUs (AMD EPYC), summing to 69 s.", "r²SCAN single point with band energies, 3 runs (20 atoms): from 16 s (30 k-points, bands at 5 k-points) to 18 s (36 k-points, bands at 10 k-points) on 4 vCPUs (AMD EPYC), summing to 51 s.", "r²SCAN single point with Berry-phase polarisation, 28 runs (20 atoms, 80 k-points): 71 s to 2.1 min each on 4 vCPUs (AMD EPYC), summing to 47 min.", "The learned potential PET-OMat, screening of polarisation-switching paths (20 atoms, 6 paths): 23 s on 4 vCPUs (Intel Xeon).", "Together these used 4.1 vCPU-hours."]}}